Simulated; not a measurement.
{"formula": "RuZn3", "space_group": "I4/mmm", "property": "surface energy and work function", "of": {"face": "(1 0 1)", "termination": "half a plane of Zn, with Zn at 0.46 Å, Zn at 0.90 Å and Ru at 1.38 Å beneath it as cut"}, "method": {"name": "r²SCAN on a slab", "program": "dft", "known_error": "In our r²SCAN tests on four faces of Fe and Ni, work functions were 0.25 to 1.0 eV too low, and Fe's mean surface energy matched measurement; other magnets' are untested."}, "notes": ["The slab was started in the crystal's magnetic order, and no other was tried at the face.", "The surface stress is rough: in our test on one face of a metal, it went from 0.8 to 1.9 N/m with the mesh and the thickness.", "The moments are sizes, for each element's outermost atoms, however deep those lie. Each is within a sphere whose radius is about 0.4 of its atom's shortest bond, so a change in that bond at the face changes the value by that alone.", "The cut leaves half of one plane on each side, and a face that ends in a whole plane can have very different values.", "The cut breaks 33.5 Zn–Zn (2.63 to 2.74 Å) and 26.8 Ru–Zn (2.63 to 2.77 Å) bonds per nm², for the two new faces together.", "The slab is bare and stoichiometric. A learned potential (PET-OMat) chose its cut and starting positions, from which r²SCAN relaxed it. A reconstruction may have been missed, and no other thickness was tried.", "The remaining notes are on the crystal's structure and ground state.", "r²SCAN can give a metal moments that are too large, or that the real one lacks, and can choose the wrong order."], "caution": "The crystal's structure or ground state is in some doubt; see the notes after the results.", "structure": {"cell": {"a": 3.717, "c": 15.643}, "sites": [["Ru", "4e", 0, 0, 0.119], ["Zn", "4c", 0, 0.5, 0], ["Zn", "4d", 0, 0.5, 0.25], ["Zn", "4e", 0, 0, 0.3714]], "relaxed_in": "r²SCAN", "starting_structure": "a measured one from the Crystallography Open Database", "slab": {"atoms": 48, "thickness_A": 10.8, "surface_cell": {"a": 7.43, "b": 8.25, "gamma": 103.0}}}, "values": {"surface_energy_J_per_m2": 1.71, "work_function_eV": 4.03, "tensile_surface_stress_averaged_over_directions_N_per_m": 1.8, "outer_atoms_move_out_from_slab_middle_A": {"Zn": -0.07}, "moment_within_spheres_of_topmost_atoms_μB": {"Ru": {"least": 0.23, "greatest": 0.91}}, "their_moment_within_spheres_in_the_crystal_μB": {"Ru": 0.72}}, "ground_state": {"method": "r²SCAN", "program": "dft", "energy_above_hull_meV_per_atom": 0, "magnetic_order": "antiferromagnetic"}, "notes_on_the_results": {"notes": ["Another cut of this face gives 1.76 J/m², as the mean of its two sides.", "The remaining notes are on the crystal's structure and ground state.", "Learned potentials relaxed some other structures of this formula and put them higher, and DFT didn't calculate them, so one may still be lower.", "The ground state leaves out spin–orbit coupling, which is strong on Ru, and can change or remove the moments, and with them the order and any gap."]}, "run_times": {"this_property": ["The learned potential PET-OMat, first guess at the structure, which DFT may not use (8 atoms): 7 s on 4 vCPUs (AMD EPYC).", "The learned potential PET-OMat, screening and relaxations of candidate slabs, 3 runs (at most 96 atoms): from 31 s (1 face) to 2.5 min (14 faces) on 16 vCPUs (AMD EPYC), summing to 3.6 min.", "r²SCAN relaxation in a fixed cell, 6 runs (spin-polarised, cell with vacuum): from 44 s (32 atoms, 49 k-points, 4 steps) to 6.9 min (48 atoms, 25 k-points, 5 steps) on 16 vCPUs, summing to 17 min.", "r²SCAN single point, 10 runs (spin-polarised): from 63 s (8 atoms, 1,980 k-points) to 12 min (48 atoms, 56 k-points, cell with vacuum) on 16 vCPUs, summing to 41 min.", "Together these used 17 vCPU-hours.", "These runs were for 5 cuts of its faces together."]}}